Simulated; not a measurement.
{"formula": "Mn2Ge", "space_group": "P-62m", "property": "optical response and colour of a metal", "method": {"name": "r²SCAN", "program": "dft", "known_error": "In our tests on 21 metals, its reflectance near 633 nm missed the measured one by 4 percentage points in the median, but by 19 to 28 in copper, TiN and AuAl₂, and in an earlier test by 38 in VN."}, "notes": ["The spectrum is that of independent particles, without local fields or spin–orbit coupling. The free electrons' damping isn't calculated, but taken as 0.1 eV. The transitions between bands are smeared by 0.1 eV, and their lifetimes, which would smooth peaks and dips, are left out.", "A reflectance is a flat surface's at normal incidence, and the colour is that of its mirror reflection in daylight. They and ε are means over polarisations. The film is free-standing and has that mean ε, and the sunlight is AM1.5G. The sphere is far smaller than the wavelength, and a value for a range is a mean over photon energy.", "These are the figures of the magnetic order that is given, and can change much with that order. The plasma energy and colour can be far off if the moments are false.", "The lowest plasmon is taken as the first energy at which ε₁ rises through zero with an ε₂ under 2, or under 5 if that zero is sharp. The strongest peak of energy loss can lie far higher. Over 8 eV ε₁ often grazes zero, so the plasmon can be many eV wide, and another zero could have counted. Its energy hasn't been tested against measurement.", "The remaining notes are on the crystal's structure and ground state.", "r²SCAN can give a metal moments that are too large, or that the real one lacks, and can choose the wrong order.", "r²SCAN's large moments on Mn made several metals' volumes over 5% too large in our tests."], "values": {"unscreened_plasma_energy_of_free_electrons_eV": 3.44, "least_unscreened_plasma_energy_over_polarisations_eV": 3.12, "polarisation_of_plasmon_and_onset": "along c", "lowest_plasmon_eV": 18.99, "interband_onset_eV": null, "reflectance_percent": {"450 nm": 49, "550 nm": 54, "633 nm": 59, "650 nm": 58}, "permittivity_at_633_nm": {"ε1": -2.7, "ε2": 23}, "interband_ε2": {"0.5 eV": 34, "0.75 eV": 28, "1 eV": 34, "1.25 eV": 36, "1.5 eV": 26, "2 eV": 22, "3 eV": 12, "5 eV": 9.2}, "plasmonic_quality_−ε1/ε2_at_633_nm": 0.11, "colour_CIELAB": {"L*": 79, "a*": 2, "b*": 5, "C*": 6}, "sunlight_absorbed_by_an_opaque_piece_percent": 44, "daylight_through_a_10_nm_film_percent": 24, "width_of_hyperbolic_range_eV": 0.0, "absorption_of_a_small_sphere_in_water_um2_per_um3": {"400 to 700 nm": 17, "700 to 1350 nm": 4.5}, "mean_interband_ε2_from_800_to_2500_nm": 31}, "structure": {"cell": {"a": 6.586, "c": 3.379}, "sites": [["Mn", "3f", 0.3984, 0, 0], ["Mn", "3g", 0.7377, 0, 0.5], ["Ge", "1a", 0, 0, 0], ["Ge", "2d", "1/3", "2/3", 0.5]], "relaxed_in": "r²SCAN", "starting_structure": "a calculated one from the Open Quantum Materials Database"}, "ground_state": {"method": "r²SCAN", "program": "dft", "energy_above_hull_meV_per_atom": 4, "magnetic_order": "ferromagnetic"}, "notes_on_the_results": {"notes": ["The free electrons' plasma energy is 3.44 eV (3.1 across c and 4.0 along c). The plasmon is given for light polarised along c, where the crystal conducts best. That polarisation's ε₁ first rises through zero at 0.80 eV, but with an ε₂ of 28 that is too damped to count as a plasmon. The lowest zero that is sharp, or has little loss, is the plasmon at 18.99 eV.", "Up to 8 eV, the mean ε₂ of the transitions between bands has local peaks of 36 at 1.2 eV and 10 at 5.2 eV. For light polarised along c, the ε₂ of the transitions between bands is already over 1 at 0.3 eV, the lowest energy that is looked at, so no onset is given. A clear window, in which it stays under 1 just above the plasmon, is looked for only where the plasmon lies under 5 eV.", "At 633 nm, depending on the polarisation, it reflects 58% across c and 60% along c, a contrast of 3 points by the unrounded values.", "Between 0.5 and 5 eV, a small sphere of it in water absorbs with its most prominent peak at 4.28 eV, where its cross-section for each volume is 47 μm² per μm³ and ε is 0.35 + 7.2i for the polarisation that absorbs most. The sphere's plasmon needs ε₁ near −3.5 and a small ε₂.", "From 3.50 eV to 4.09 eV, ε₁ is negative for one polarisation and positive for another, and that is the widest of several such stretches. But to count as hyperbolic it has to be larger in size than ε₂ in both, and no such range is 0.05 eV wide. Within that stretch it comes nearest at 3.76 eV, where ε is −1.2 + 9.2i across c and 1.4 + 8.7i along c."]}, "run_times": {"this_property": ["r²SCAN single point with independent-particle optics (9 atoms, 960 k-points, 70 empty bands, spin-polarised): 66 min on 4 vCPUs (AMD EPYC)."]}}